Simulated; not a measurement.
{"formula": "SrBiS2F", "space_group": "P4/nmm", "property": "point defect", "of": {"defect": "S on F's site"}, "method": {"name": "r²SCAN+rVV10 supercell at one k-point, searched from several starting structures in PBEsol, relaxed in VASP, given its energies by single points in our DFT code, corrected for its size, and set against HSE06's band edges", "program": "VASP 6.6.1 for the supercells' structures, with our DFT code for their energies, our DFT code for the band edges and the permittivity, and pydefect 0.10.1 for the correction", "known_error": "This sort of defect wasn't checked systematically, but donors' levels deeper than 0.1 eV were 0.4 eV from measured ones on average, and anion vacancies' 0.6 eV; formation energies were 0.5 eV off for Schottky and Frenkel pairs, nearly all in halides, and a like calculation of neutral oxygen vacancies was 0.8 eV off. All those tests but the oxygen vacancies' had VASP's energies for the supercells, and not our DFT code's. The cells weren't relaxed again in our DFT code, which would usually change the energies only slightly. A capture's relaxation and emission peak are more sensitive to that."}, "notes": ["The remaining notes are on the crystal's structure and ground state.", "The ground state's two gaps alone don't show whether spin–orbit coupling has inverted the bands.", "Without spin–orbit coupling, the gap in r²SCAN+rVV10 of a compound of Pb, Bi or Po can be far wider than the real one, as it is in PbTe and Bi₂Te₃.", "With spin–orbit coupling a gap in r²SCAN+rVV10 is usually too narrow, unless the bands are inverted, so it needn't be nearer the real one than the gap without."], "caution": "Some of these results are doubtful; see the notes after them.", "values": {"host_band_gap_eV": 1.22, "stable_charges": [3, 2, 1, -1], "transition_levels": [{"charges": "+3/+2", "above_valence_band_eV": null, "below_conduction_band_eV": null}, {"charges": "+2/+1", "above_valence_band_eV": 1.06, "below_conduction_band_eV": 0.17}, {"charges": "+1/-1", "above_valence_band_eV": 1.11, "below_conduction_band_eV": 0.11}], "formation_energy_with_fermi_level_at_valence_band_top_eV": {"+3": null, "+2": 0.58, "+1": null, "0": 2.85, "-1": 3.86}, "formation_energy_with_fermi_level_in_mid_gap_eV": null, "growth_for_these_energies": {"favours_the_defect": "most", "chemical_potentials_from_elements_at_0_K_eV": {"S": 0.0, "F": -3.88}, "in_equilibrium_with": ["solid SrBiS₃ (structure by analogy)"]}, "opposite_growth": {"chemical_potentials_from_elements_at_0_K_eV": {"S": -0.76, "F": -4.24}, "in_equilibrium_with": ["elemental Bi", "solid Bi₂S₃ from the Materials Project", "solid SrF₂ from the Materials Project"], "adds_to_formation_energy_eV": 0.41}, "unpaired_electrons": {"+3": null, "+2": 1, "+1": null, "-1": 0}, "capture_of_a_carrier": {"charge_before": -1, "captures": "hole", "zero_phonon_line_eV": 1.0, "relaxation_energy_eV": 0.58, "mean_phonon_energy_meV": 21, "huang_rhys_factor": 27.7, "classical_barrier_to_nonradiative_capture_eV": 0.08, "emission_peak_if_radiative_eV": 0.42, "emission_width_at_300_K_eV": 0.42}}, "structure": {"origin_choice": 2, "cell": {"a": 4.03, "c": 13.905}, "sites": [["Sr", "2c", 0.25, 0.25, 0.1031], ["Bi", "2c", 0.25, 0.25, 0.6315], ["S", "2c", 0.25, 0.25, 0.3891], ["S", "2c", 0.25, 0.25, 0.81], ["F", "2a", 0.75, 0.25, 0]], "relaxed_in": "r²SCAN+rVV10", "starting_structure": "a measured one from the Crystallography Open Database"}, "ground_state": {"method": "r²SCAN+rVV10", "program": "our DFT code", "energy_above_hull_meV_per_atom": 0, "magnetic_order": "none"}, "notes_on_the_results": {"notes": ["By its imaginary polar vibration the perfect crystal would distort at 0 K, and these numbers are for the undistorted form.", "Charges from +3 to −1 were calculated, in a supercell of 80 atoms whose images lie 11.4 Å apart. There, at one mean-value k-point, away from Γ, VASP relaxed 18 defect structures with PBEsol, and then, with r²SCAN+rVV10, the best at each charge that the defect held. A relaxation stops, often at its first step in the second functional, once it is predicted to gain under 4 meV more in the first or 8 meV in the second, and that gain is counted. One that runs out of steps may have up to 50 meV left. The size correction (after Kumagai and Oba) uses a static permittivity taken as 15 to over 200 by axis. In our DFT code's perturbation theory with r²SCAN a polar vibration is imaginary, at 76i cm⁻¹, so the crystal has no static permittivity of its own, and that vibration is taken as real and very soft.", "Aligned by the mean electrostatic potential, HSE06's valence-band top lies 0.19 eV below r²SCAN+rVV10's, and its conduction-band bottom 0.04 eV above r²SCAN+rVV10's, whose gap is 1.00 eV with the supercell's settings. These values leave out spin–orbit coupling, which narrows the ground state's gap by 0.51 eV. Unless it is said below, a deep level stays put while those edges move, so its depth changes by that edge's shift.", "The formation energies and levels are from single points in our DFT code with r²SCAN+rVV10, at the same k-point, on the structures that VASP relaxed: the perfect cell's and the defect's at charges of +3, +2, +1, 0 and −1. The elements' energies are our DFT code's too, as the chemical potentials are. The structures, the spins, the orbitals that decide which states count and the relaxation that follows a capture are VASP's. So are r²SCAN's own gap and band edges above.", "The level (+1/−1) takes more than one electron at once (negative U), and there the charge 0 lies 0.11 eV higher.", "At a charge of −1, it has 4 Sr at 2.67 Å and 4 F at 2.99 Å, where F had 4 Sr at 2.47 Å and 4 F at 2.85 Å. At a charge of +1, it has 1 S at 2.08 Å and 2 F at 2.81 Å, where F had 4 Sr at 2.47 Å and 4 F at 2.85 Å (of which 4 Sr are now 2.69 to 3.36 Å away and 2 F are now 3.25 Å away), and lies 0.9 Å off the site. At a charge of +2, with one unpaired electron and 66% of the atoms' spin on two S, it has 1 S at 2.02 Å, where F had 4 Sr at 2.47 Å and 4 F at 2.85 Å (of which 4 Sr are now 2.91 to 5.61 Å away and 4 F are now 3.47 to 4.68 Å away), and lies 3.1 Å off the site, and one S atom has moved 1.2 Å away from the defect's site. At a charge of +3, it has 2 S at 2.07 Å, where F had 4 Sr at 2.47 Å and 4 F at 2.85 Å (of which 4 Sr are now 2.68 to 3.75 Å away and 4 F are now 3.13 to 3.24 Å away), and lies 1.6 Å off the site.", "At a charge of −1 the defect can capture a hole from the valence-band top, which frees 1.00 eV. The atoms then move, and give 0.58 eV to phonons, so the emission peaks at 0.42 eV. Of that relaxation, 0.15 eV is the correction for the cell's size, mostly for the ions' polarisation beyond it. The motion and its forces are only those within the cell. By the forces that set off that motion, the phonons' mean energy is 21 meV, and so the Huang–Rhys factor is 28. That makes the band 0.26 eV wide at half its height in the cold, and 0.42 eV at 300 K. The two states' parabolas cross 0.08 eV up, which is the classical barrier to capture without light. Any error in HSE06's gap passes into these energies. This capture is at the level (0/−1), 1.00 eV above the valence-band top and 0.22 eV below the conduction-band bottom. That isn't among the levels above, since the state at a charge of 0 misses being stable by 0.11 eV where it comes nearest. In that state, with one unpaired electron and 56% of the atoms' spin on one S, it has 4 Sr at 2.71 to 2.85 Å, 1 S at 2.74 Å and 4 F at 2.86 to 3.08 Å, where F had 4 Sr at 2.47 Å and 4 F at 2.85 Å, and lies 0.4 Å off the site. Stiff modes rule the phonons' mean energy, so the Huang–Rhys factor is a lower bound. In our tests in GaN, this method's emission peaks were 0.15 to 0.9 eV too low.", "F₂ is taken as no richer than at 1000 K and 1 bar, and all else is at 0 K. With the Fermi level near enough to the valence-band top its energy may be below zero, and if so it would form until it had pushed the Fermi level back.", "The level (+1/−1) lies so near the conduction-band bottom that the charge −1 may not be stable. At a charge of +2 it has moved so far that it is really an interstitial beside a vacancy. Only the nearest neighbours are listed, so longer bonds may be left out.", "At one or more charges, the potentials at the distant atoms, on which the correction for the supercell's size is aligned, disagree among themselves. So that correction is unusually uncertain there, and the values that it's likeliest to spoil aren't given.", "With two or more holes, this defect may have a lower structure than the search found, since the atoms around it can then bond or move in more ways than were tried. So the values that this is likeliest to change aren't given, and the others are for the structures that were found."]}, "run_times": {"this_property": ["Our DFT code, r²SCAN single point, 2 runs (10 atoms): 7 s (36 k-points) and 11 s (243 k-points) on 4 vCPUs (AMD EPYC).", "Our DFT code, r²SCAN single point with band energies, 6 runs (10 atoms): from 6 s (36 k-points, bands at 8 k-points) to 10 s (147 k-points, bands at 4 k-points) on 4 vCPUs (AMD EPYC), summing to 48 s.", "Our DFT code, HSE06 single point with band energies (10 atoms, 98 k-points, bands at 1 k-point): 52 s on 16 vCPUs (AMD EPYC).", "Our DFT code, r²SCAN DFPT Γ-point phonons, permittivity and Born charges with their ground state (10 atoms, 128 k-points, 2,000-point k-mesh for the density and further k-points of its own for the field's response): 80 s on 16 vCPUs (AMD EPYC).", "pydefect, finite-size charge corrections, 20 runs: 3 to 7 s each on 4 vCPUs (AMD EPYC), summing to 75 s.", "Our DFT code, r²SCAN+rVV10 single point, 6 runs (80 atoms, 1 k-point): from 21 s to 3.4 min (spin-polarised) on 4 vCPUs (Intel Xeon), summing to 13 min.", "Our DFT code, r²SCAN+rVV10 single point with band energies (10 atoms, 147 k-points, bands at 4 k-points): 10 s on 4 vCPUs (Intel Xeon).", "Its runs, timed or not, include those on the perfect crystal, and any on an element, but not those behind its hull of competing phases."]}}